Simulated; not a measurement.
{"formula": "Li2B4O7", "space_group": "I4_1cd", "property": "the electronic and static permittivities, Born charges and optical vibrations at Γ", "method": {"name": "the dielectric response, starting from the crystal as relaxed in PBE", "program": "our DFT code", "run_in": "PBE", "as_run": ["Our DFT code calculated the response to a field and the vibrations at Γ by perturbation theory in PBE, for the relaxed crystal."], "by_quantity": ["birefringence: PBE, of the electrons alone, at long wavelengths; in size", "refractive index: PBE, of the electrons alone, at long wavelengths"], "in_general": "Perturbation theory gives the electronic permittivity and, except in most magnets, the Born charges. Where it can't take the ground state's functional, another stands in. Harmonic vibrations give the ions' part. Against measurements, r²SCAN's electronic permittivity was typically 5% off (HSE06's 2%), at worst 31% high or 66% low, and the top frequency 3%. Across 120 crystals, r²SCAN's static permittivity was typically 4% off below 20, and 21% above. Our DFT code gives the electrons' response and force constants. A repeat uses VASP. Our own scripts take slopes where runs give only forces or Berry phases, impose symmetry and sum rules, find the modes, and apply Gonze and Lee's formulas."}, "notes": ["Our DFT code calculated the response to a field and the vibrations at Γ by perturbation theory in PBE, for the relaxed crystal."], "values": {"electronic_permittivity": 2.53, "static_permittivity": 5.7, "refractive_index": 1.591, "birefringence": 0.057, "lowest_optical_vibration_at_Γ_in_cm⁻¹": 91, "highest_vibration_at_Γ_without_the_longitudinal_shift_in_cm⁻¹": 1454, "highest_vibration_at_Γ_with_the_longitudinal_shift_in_cm⁻¹": 1454}, "structure": {"cell": {"a": 9.56, "c": 10.912}, "sites": [["Li", "16b", 0.1691, 0.1829, 0], ["B", "16b", 0.0462, 0.1137, 0.7514], ["B", "16b", 0.0778, 0.331, 0.6183], ["O", "8a", 0, 0, 0.1757], ["O", "16b", 0.0644, 0.3466, 0.0975], ["O", "16b", 0.0761, 0.1742, 0.3208], ["O", "16b", 0.1263, 0.2219, 0.6871]], "relaxed_in": "PBE", "starting_structure": "a measured one from the Crystallography Open Database"}, "notes_on_the_results": {"notes": ["Electronic permittivity ε∞, with the ions held: 2.59 in the plane of a and b and 2.41 along c, with a mean of 2.53. Well below the gap and above the vibrations, the mean gives a refractive index of 1.591, and the birefringence is 0.057, with the lower index for a field along c.", "Born charges in e, as means over directions, with their range over an element's sites: Li +1.11, B +1.98 to +2.34, O −1.60 to −1.53.", "Static permittivity, with the ions free and the cell held: 5.80 in the plane of a and b and 5.62 along c, with a mean of 5.74. Of the 3.21 that the ions add to the mean, 0.45 comes from the vibration at 400 cm⁻¹ (kinetic energy 69% Li and 27% O) and 0.41 from that at 257 cm⁻¹ (55% Li and 36% O). The lowest vibration that adds 0.1 or more is at 132 cm⁻¹ (76% O and 20% B), and adds 0.13. The polar vibrations' mean frequency, weighted by what each adds and taken over inverse squares, is 298 cm⁻¹.", "Optical vibrations at Γ, without the longitudinal shift, run from 91 to 1454 cm⁻¹, and number 153. The lowest one's kinetic energy is 69% O and 29% B, and the highest one's 68% B and 32% O. With the field that a long polar wave brings, the polar vibrations reach 1437 cm⁻¹ at most, so the highest frequency is still the 1454 of one that isn't polar."]}, "run_times": {"this_calculation": ["Our DFT code, PBE DFPT Γ-point phonons, permittivity and Born charges with their ground state (52 atoms, 3×3×3 k-mesh): 14 min on 16 vCPUs (Intel Xeon)."]}}